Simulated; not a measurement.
{"formula": "AgBiSn2S4", "space_group": "P2/m", "property": "plasma frequency and Fermi velocity", "method": {"name": "r²SCAN", "program": "The DFT code and BoltzTraP2 26.3.1", "known_error": "In our tests on 28 metals, its plasma frequencies missed the measured ones by 13% in the median and were mostly too high, most of all in the magnets Fe and FeSn, at 1.7 and 2.6 times the measured."}, "notes": ["BoltzTraP2 interpolated the bands from 2194 irreducible k-points. The sums over the Fermi surface are at 300 K, without spin–orbit coupling. The plasma frequency is Drude's, unscreened. All electrons are taken to have one mean free path λ, which isn't calculated. Correlations that make electrons heavier are left out.", "The remaining notes are on the crystal's structure and ground state.", "r²SCAN puts Cu's and Ag's filled d levels too high, so such a compound's gap is typically 0.6 to 1.1 eV too narrow, and can close."], "caution": "Some of these results are doubtful; see the notes after them.", "values": {"plasma_frequency_eV": 1.03, "rms_fermi_velocity_1e5_m_per_s": 4.15, "resistivity_times_mean_free_path_1e-16_ohm_m2": 218, "lowest_plasma_frequency_eV": 0.9, "highest_plasma_frequency_eV": 1.16, "resistivity_times_mean_free_path_along_best_axis_1e-16_ohm_m2": 188, "resistivity_times_mean_free_path_along_worst_axis_1e-16_ohm_m2": 265}, "structure": {"cell": {"a": 6.94, "b": 4.085, "c": 6.969, "beta": 109.07}, "sites": [["Ag", "1a", 0, 0, 0], ["Bi", "1f", 0, 0.5, 0.5], ["Sn", "1e", 0.5, 0.5, 0], ["Sn", "1g", 0.5, 0, 0.5], ["S", "2m", 0.2417, 0, 0.7548], ["S", "2n", 0.2444, 0.5, 0.2461]], "relaxed_in": "r²SCAN", "starting_structure": "a calculated one from the Alexandria database"}, "ground_state": {"method": "r²SCAN", "program": "dft", "energy_above_hull_meV_per_atom": 86, "magnetic_order": "none"}, "notes_on_the_results": {"notes": ["The plasma frequency is 1.16 eV along b, 1.00 at 5° from [101] and 0.90 at 6° from [10−1], with a root mean square of 1.03. On their own k-mesh, these sums have 0.055 states per eV and atom at the Fermi level.", "The resistivity times λ is 188 × 10⁻¹⁶ Ω m² along b, 215 at 6° from [101] and 265 at 6° from [10−1], with a harmonic mean of 218.", "In this method it has few carriers, whose number rests on a slight overlap of the bands, so these figures are only rough.", "The remaining notes are on the crystal's structure and ground state.", "Spin–orbit coupling takes the ground state's density of states at the Fermi level from 0.06 to 0.09 per eV per atom."]}, "run_times": {"this_property": ["r²SCAN single point with band energies, 8 runs (8 atoms, 240 k-points): from 10 s (bands at 113 k-points) to 29 s (bands at 320 k-points) on 16 vCPUs (AMD EPYC), summing to 2.5 min.", "BoltzTraP2, band interpolation and Boltzmann transport, 4 runs (8 atoms, 3 bands): from 3 s (113 irreducible k-points) to 26 s (2,194 irreducible k-points) on 4 vCPUs (AMD EPYC), summing to 37 s.", "Together these used 42 vCPU-minutes."]}}